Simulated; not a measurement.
{"formula": "C16H13NO2S", "space_group": "Cc", "property": "band gap", "method": {"name": "HSE06, without phonons or spin–orbit coupling, but for the values that name the coupling", "program": "dft", "known_error": ""}, "notes": ["HSE06's band edges were sought on its k-mesh, at points where the ground state's bands lie at or near their edges, and where its own levels pointed to a narrower gap. So a place that symmetry doesn't fix is usually taken from those bands, and is only rough.", "Coordinates of k are in the reciprocal axes of the conventional cell."], "values": {"band_gap_eV": 3.12, "gap_type": "indirect", "valence_top_at": "zone-boundary point k = (0, 1, 0)", "conduction_bottom_at": "near k = (0.66, 0.11, −0.55)", "least_direct_gap_eV": 3.21, "least_direct_gap_at": "zone-boundary point k = (0, 1, 0)", "band_gap_with_spin_orbit_eV": 3.12}, "structure": {"cell": {"a": 10.776, "b": 13.148, "c": 8.962, "beta": 95.71}, "sites": [["C", "4a", 0, 0.0189, 0], ["C", "4a", 0.059, 0.3112, 0.33], ["C", "4a", 0.0959, 0.1773, 0.5214], ["C", "4a", 0.1044, 0.2798, 0.4764], ["C", "4a", 0.1431, 0.1493, 0.6657], ["C", "4a", 0.1605, 0.353, 0.576], ["C", "4a", 0.1709, 0.4611, 0.5268], ["C", "4a", 0.2008, 0.2209, 0.7656], ["C", "4a", 0.2077, 0.3223, 0.7182], ["C", "4a", 0.2553, 0.1908, 0.9162], ["C", "4a", 0.2665, 0.2635, 0.0327], ["C", "4a", 0.2992, 0.0918, 0.9448], ["C", "4a", 0.3218, 0.2331, 0.1697], ["C", "4a", 0.354, 0.0614, 0.0858], ["C", "4a", 0.3645, 0.1345, 0.1966], ["C", "4a", 0.4065, 0.2239, 0.4084], ["H", "4a", 0.0866, 0.0543, 0.0468], ["H", "4a", 0.0802, 0.4925, 0.4849], ["H", "4a", 0.2098, 0.4917, 0.1199], ["H", "4a", 0.1357, 0.0712, 0.7018], ["H", "4a", 0.23, 0.3396, 0.0163], ["H", "4a", 0.255, 0.378, 0.7925], ["H", "4a", 0.2305, 0.4663, 0.4351], ["H", "4a", 0.294, 0.0367, 0.8549], ["H", "4a", 0.3539, 0.2192, 0.5059], ["H", "4a", 0.3894, 0.015, 0.6058], ["H", "4a", 0.4418, 0.5008, 0.5885], ["H", "4a", 0.4495, 0.4286, 0.422], ["H", "4a", 0.5009, 0.2524, 0.4388], ["O", "4a", 0.3426, 0.2896, 0.2976], ["O", "4a", 0.4136, 0.125, 0.3418], ["N", "4a", 0.0249, 0.3406, 0.211], ["S", "4a", 0.0273, 0.0912, 0.3888]], "relaxed_in": "r²SCAN+rVV10", "starting_structure": "a measured one from the Crystallography Open Database"}, "ground_state": {"method": "r²SCAN+rVV10", "program": "dft", "energy_above_hull_meV_per_atom": 233, "band_gap_eV": 2.39, "magnetic_order": "none"}, "notes_on_the_results": {"notes": ["Spin–orbit coupling doesn't change the gap in r²SCAN on this structure, and so is taken not to change HSE06's.", "The remaining notes are on the crystal's structure and ground state.", "Its volume ends 7% smaller than in the measured structure from which it began. The calculation leaves out thermal and zero-point expansion."]}, "run_times": {"this_property": ["HSE06 single point with band energies (66 atoms, 3×3×3 k-mesh, bands at 7 k-points): 46 s on 32 vCPUs (AMD EPYC).", "r²SCAN single point, 2 runs (66 atoms): 11 s (16 k-points) and 40 s (75 k-points) on 16 vCPUs (Intel Xeon).", "r²SCAN single point with band energies, 3 runs (66 atoms, 16 k-points): from 34 s (bands at 15 k-points) to 51 s (bands at 42 k-points) on 16 vCPUs, summing to 2.2 min.", "r²SCAN+SOC single point with band energies (66 atoms, 16 k-points, with a search for the band edges over many further k-points): 4.0 min on 16 vCPUs (Intel Xeon).", "Together these used 2.3 vCPU-hours.", "Of these, the runs added for a study of the band edges with spin–orbit coupling (methods run: r²SCAN, r²SCAN+SOC) used 1.9 vCPU-hours.", "A calculation may also rest on runs that weren't added for it."]}}